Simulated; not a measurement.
{"formula": "C10H10O5Pb", "space_group": "P-1", "property": "effective masses", "method": {"name": "r²SCAN+rVV10 without spin–orbit coupling or phonons, as the bare bands' conductivity masses, averaged over each edge's carriers at 300 K", "program": "The DFT code and BoltzTraP2 26.3.1", "known_error": "In our tests against HSE06 with spin–orbit coupling, r²SCAN's mean masses were 8% off for the electrons of 12 semiconductors and 13% off for the holes of nine, which were mostly too light."}, "notes": ["A carrier's mass is the harmonic mean over directions.", "The distance to the next band is the least at one k-point, among the states within 0.1 eV of the edge.", "Coordinates of k are in the reciprocal axes of the conventional cell.", "The remaining notes are on the crystal's structure and ground state.", "The gap in r²SCAN+rVV10 is typically 20 to 30% too narrow, by our tests."], "caution": "The crystal's structure or ground state is in some doubt; see the notes after the results.", "values": {"electron_mass_mₑ": 1.8, "electron_masses_by_direction_mₑ": {"at 16° from [110]": 1.2, "at 15° from the normal to the ab plane": 2.1, "at 17° from [1−10]": 2.4}, "electron_mass_within_layers_mₑ": 1.6, "electron_density_of_states_mass_mₑ": 1.7, "effective_density_of_conduction_states_at_300_K_per_cm3": 5.5e+19, "conduction_bottom_at": "zone-boundary point k = (0, 0.5, 0.5)", "distance_to_the_next_conduction_band_eV": 0.25, "hole_mass_mₑ": 2.1, "hole_masses_by_direction_mₑ": {"at 17° from [01−1]": 1.1, "at 8° from the normal to the bc plane": 2.7, "at 6° from [011]": 5.5}, "hole_mass_within_layers_mₑ": 2.0, "hole_density_of_states_mass_mₑ": 2.4, "effective_density_of_valence_states_at_300_K_per_cm3": 9.2e+19, "valence_top_at": "Γ", "distance_to_the_next_valence_band_eV": 0.21}, "structure": {"cell": {"a": 7.162, "b": 7.902, "c": 9.472, "alpha": 83.57, "beta": 76.52, "gamma": 73.03}, "sites": [["Pb", "2i", 0.2386, 0.1236, 0.4024], ["H", "2i", 0.1034, 0.0383, 0.0331], ["H", "2i", 0.0878, 0.3179, 0.7203], ["H", "2i", 0.2328, 0.575, 0.1605], ["H", "2i", 0.2719, 0.7993, 0.8801], ["H", "2i", 0.2755, 0.3915, 0.7597], ["H", "2i", 0.273, 0.7374, 0.3935], ["H", "2i", 0.3332, 0.6577, 0.7384], ["H", "2i", 0.4233, 0.1042, -0.0803], ["H", "2i", 0.4922, 0.3694, -0.0131], ["H", "2i", 0.4823, 0.7444, 0.4078], ["C", "2i", -0.0172, 0.5709, 0.8134], ["C", "2i", 0.0199, 0.7245, 0.8488], ["C", "2i", 0.1307, 0.1582, 0.0584], ["C", "2i", 0.138, 0.4365, 0.7184], ["C", "2i", 0.2044, 0.4581, 0.1294], ["C", "2i", 0.1979, 0.4923, 0.5591], ["C", "2i", 0.2152, 0.7682, 0.7912], ["C", "2i", 0.2087, 0.9247, 0.6814], ["C", "2i", 0.3129, 0.1917, -0.0022], ["C", "2i", 0.3504, 0.3423, 0.0345], ["O", "2i", 0.0522, -0.0005, 0.6338], ["O", "2i", 0.1075, 0.6408, 0.5101], ["O", "2i", 0.3407, 0.3817, 0.4835], ["O", "2i", 0.3773, 0.7984, 0.3525], ["O", "2i", 0.3645, 0.9753, 0.6367]], "relaxed_in": "r²SCAN+rVV10", "starting_structure": "a measured one from the Crystallography Open Database"}, "ground_state": {"method": "r²SCAN+rVV10", "program": "dft", "energy_above_hull_meV_per_atom": 117, "magnetic_order": "none"}, "notes_on_the_results": {"notes": ["The remaining notes are on the crystal's structure and ground state.", "The crystal's relaxation moved far from the starting structure.", "Its volume ends 8% smaller and its cell's c ends 10% shorter than in the measured structure from which it began. The calculation leaves out thermal and zero-point expansion."]}, "run_times": {"this_property": ["r²SCAN+rVV10 single point with band energies, 5 runs (52 atoms, 24 k-points): from 20 s (bands at 61 k-points) to 62 s (bands at 301 k-points) on 16 vCPUs (AMD EPYC), summing to 3.1 min.", "BoltzTraP2, band interpolation and Boltzmann transport (52 atoms, 6 bands, 372 irreducible k-points): 6 s on 4 vCPUs (AMD EPYC).", "Together these used 49 vCPU-minutes."]}}